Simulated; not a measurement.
{"formula": "Sr3SnBr4F4", "space_group": "P4mm", "property": "effective masses", "method": {"name": "r²SCAN without spin–orbit coupling or phonons, as the bare bands' conductivity masses, averaged over each edge's carriers at 300 K", "program": "The DFT code and BoltzTraP2 26.3.1", "known_error": "In our tests against HSE06 with spin–orbit coupling, r²SCAN's mean masses were 8% off for the electrons of 12 semiconductors and 13% off for the holes of nine, which were mostly too light."}, "notes": ["A carrier's mass is the harmonic mean over directions.", "The distance to the next band is the least at one k-point, among the states within 0.1 eV of the edge.", "Spin–orbit coupling on its heavy atoms can change the masses markedly.", "Values are capped at 50 mₑ. A heavier mass is only rough, and the interpolation's noise can make it far too light.", "The remaining notes are on the crystal's structure and ground state.", "The gap of a halide in r²SCAN is typically 25 to 35% too narrow, by our tests."], "structure": {"cell": {"a": 4.177, "c": 15.086}, "sites": [["Sr", "1a", 0, 0, 0], ["Sr", "1a", 0, 0, 0.5011], ["Sr", "1b", 0.5, 0.5, 0.6837], ["Sn", "1b", 0.5, 0.5, 0.1842], ["Br", "1a", 0, 0, 0.2633], ["Br", "1a", 0, 0, 0.7677], ["Br", "1b", 0.5, 0.5, 0.4186], ["Br", "1b", 0.5, 0.5, 0.9178], ["F", "2c", 0.5, 0, 0.0912], ["F", "2c", 0.5, 0, 0.593]], "relaxed_in": "r²SCAN", "starting_structure": "a calculated one, made by putting other elements into a structure from the Materials Project or the Crystallography Open Database and relaxing it with the learned potential PET-OMat"}, "values": {"electron_mass_mₑ": 0.81, "electron_masses_by_direction_mₑ": {"in the ab plane": 0.58, "along c": 4.2}, "electron_density_of_states_mass_mₑ": 0.89, "effective_density_of_conduction_states_at_300_K_per_cm3": 2.1e+19, "conduction_bottom_at": "Z", "distance_to_the_next_conduction_band_eV": 1.89, "hole_mass_mₑ": 1.3, "hole_masses_by_direction_mₑ": {"in the ab plane": 0.87, "along c": "over 50"}, "hole_density_of_states_mass_mₑ": 2.9, "effective_density_of_valence_states_at_300_K_per_cm3": 1.2e+20, "valence_top_at": "R", "distance_to_the_next_valence_band_eV": 0.83}, "ground_state": {"method": "r²SCAN", "program": "dft", "energy_above_hull_meV_per_atom": 28, "magnetic_order": "none"}, "notes_on_the_results": {"notes": ["Holes, whose edge lies at R: 0.87 mₑ in the ab plane and 14000 along c, with a harmonic mean of 1.31. Their density-of-states mass, with all bands and valleys, is 2.88 mₑ. At the edge's own wavevector, the next band lies 1.07 eV lower. Among the states within 0.1 eV of the edge, that vertical distance falls to about 0.83 eV."]}, "run_times": {"this_property": ["r²SCAN single point with band energies (12 atoms, 32 k-points, bands at 30 k-points): 10 s on 4 vCPUs (AMD EPYC).", "r²SCAN single point with band energies, 4 runs (12 atoms, 32 k-points): from 10 s (bands at 121 k-points) to 31 s (bands at 320 k-points) on 16 vCPUs (Intel Xeon), summing to 76 s.", "BoltzTraP2, band interpolation and Boltzmann transport (12 atoms, 2 bands, 290 irreducible k-points): 3 s on 4 vCPUs (AMD EPYC).", "Together these used 21 vCPU-minutes."]}}